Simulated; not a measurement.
{"formula": "PdGaO2", "space_group": "R-3m", "property": "electric field gradients and quadrupole couplings", "method": {"name": "r²SCAN", "program": "dft", "known_error": "In our tests on 74 crystals, 83 quadrupole couplings of various elements lay typically 10% from the measured ones, and within 25% four times in five, though small ones can be far off."}, "notes": ["The gradients are for atoms at rest. Vzz is the tensor's principal value of largest size. A coupling is the size of eQVzz/h, for the isotope's tabulated quadrupole moment Q (Stone, IAEA, INDC(NDS)-0833, 2021)."], "caution": "Some of these results are doubtful; see the notes after them.", "values": {"sites": {"Pd": {"Vzz_1e21_V_per_m2": null}, "Ga": {"Vzz_1e21_V_per_m2": 2.51, "asymmetry": 0.0, "Vzz_axis": "along c", "isotope": "69Ga", "quadrupole_coupling_size_MHz": 10.4, "highest_NQR_line_MHz": 5.19}, "O": {"Vzz_1e21_V_per_m2": 4.69, "asymmetry": 0.0, "isotope": "17O", "quadrupole_coupling_size_MHz": 2.9, "highest_NQR_line_MHz": 0.87}}}, "structure": {"cell": {"a": 2.928, "c": 18.221}, "sites": [["Pd", "3a", 0, 0, 0], ["Ga", "3b", 0, 0, 0.5], ["O", "6c", 0, 0, 0.111]], "relaxed_in": "r²SCAN", "starting_structure": "a calculated one from the Alexandria database"}, "ground_state": {"method": "r²SCAN", "program": "dft", "energy_above_hull_meV_per_atom": 21, "magnetic_order": "none"}, "notes_on_the_results": {"notes": ["In 10²¹ V/m², Vzz comes out as +3.21 (asymmetry 0.00) at Pd. That isn't given as a value, since it's what is left of large parts that cancel, on which our codes have disagreed.", "By Löwdin's projections, Ga's p orbital along the axis of Vzz holds 0.44 electrons, and the two across it 0.43 each on average. These counts move charge from anions to cations, so they compare only between sites with like neighbours, and to about 0.03 electron. In our tests an imbalance of under 0.2 electron followed the gradient poorly.", "At O, a coarser mesh of k-points may change the gradient by up to a quarter, or by 0.04 × 10²¹ V/m² where it is small."]}, "run_times": {"this_property": ["r²SCAN single point with electric field gradients, 2 runs (4 atoms): 9 s (10,976 k-points) and 17 s (25,600 k-points) on 16 vCPUs (AMD EPYC).", "r²SCAN single point (4 atoms, 6,125 k-points): 16 s on 4 vCPUs (AMD EPYC).", "Together these used 8.0 vCPU-minutes."]}}